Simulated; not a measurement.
{"film": "amorphous In–Ga–Zn oxide (In:Ga:Zn = 2:1:1)", "defect": "one H in an oxygen vacancy", "method": "Plane-wave PAW DFT in VASP 6.6.1, with the potentials In_d, Ga_d_GW, Zn, O and H, at 450 eV, in a periodic amorphous cell of about 72 metal atoms, made self-consistent at the one k-point (¼, ¼, ¼). Each run begins with a rough one in PBEsol, which in a charged cell gives a BRMIX warning, as it starts from neutral atoms. Every run is a single point at a structure that r²SCAN relaxed in our DFT code, in a cell that a learned potential had quenched. A defect's structure is a minimum from a search about one site. It needn't be the lowest there, nor its charge the stable one. The cell has one defect for about 100 O, and a uniform background cancels any charge. Its O are matched to the perfect film's by the least movement, which also names any vacant site, and a distance from the defect is from the nearest of that site and its H. r²SCAN and LAK are meta-GGAs, and HSE06 is a screened hybrid. A quadrupole coupling, as NMR sees it, is C_Q = eQV_zz/h, where V_zz is the largest principal value in size of the electric field gradient at the nucleus, with the atoms at rest and no spin. η is that tensor's asymmetry, from 0 to 1, and near 1 the sign of C_Q means little. Q is 2.85783 for ²H, −25.58 for ¹⁷O, 772 for ¹¹⁵In, 107 for ⁷¹Ga and 122 for ⁶⁷Zn, in mb (Pyykkö, Mol. Phys. 116, 1328, 2018), the last good to 8%. The cores are frozen, so their polarisation is left out. The atoms described are any H, any hydroxyl's O, the nearest metal to any H on metal and, where electrons are trapped, the nearby metal or pair of metals whose spheres gain most s electrons in r²SCAN. Beside an H, those must also match the metals that hold the electrons in our DFT code. If that leaves no O or no metal, the most changed one is added, which is that within 4 Å whose 1s level the defect moves most, up or down. In, Ga and Zn count as bonded to O within 2.65, 2.35 and 2.5 Å, and to H within 2.45, 2.2 and 2.25, and H to O within 1.3.", "film's_making": "The film is modelled by 8 cubic, periodic and stoichiometric cells of 171 atoms, with no surface and no hydrogen of their own. A learned potential cooled each from a melt, at 10 K/ps from 1,900 to 700 K, at no pressure. r²SCAN relaxed the cells to zero pressure, though a cube keeps a shear stress of about 1 GPa, and aged them: it put a vacancy (neutral, and +2) or a proton at each O, or a hydride beside each metal atom, relaxed, undid that and relaxed again, and kept any form that was over 0.04 eV lower with no O–O or metal–metal bond. A wider search can still find lower ones. A sputtered or ALD film isn't made so, and its structure may differ.", "known_errors": "Against PySCF's r²SCAN with all electrons in 11 small molecules, the gradients at In, Ga and Zn were on average 10 to 12% too small with the usual potentials, and 2 to 4% with semicore ones, which free the next s and p shells. With either they were about 4% too small at O, and 3% too large at H. In four cells of amorphous InGaZnO₄, semicore potentials raised In's by 10%, Ga's by 9% and Zn's by 4%. No value here is corrected for that. In five defects' cells with the usual potentials, a cutoff of 600 eV or four k-points moved an element's in r²SCAN by under 1% on average. No larger cell was tried, and no second code has repeated a film.", "lab_check": "Against seven measured couplings of Zn, Ga and O in crystalline oxides and hydroxides, r²SCAN's median miss was 20%, which misses our bar of 15%, LAK's 20% and HSE06's 18%. r²SCAN's were 20 to 26% too small at three Ga, 43% at the one Zn, and up to 17% too large at three O. With semicore potentials, which we tried afterwards, its median miss was 18%. We found none at In or H, or in a film.", "series": "Quadrupole couplings: single H atoms in oxygen vacancies in amorphous In–Ga–Zn oxide (In:Ga:Zn = 2:1:1)", "cell": {"name": "cell 3, site 146", "atoms_with_no_defect": "In36 Ga18 Zn18 O99", "side_Å": 13.0, "film's_density_g/cm³": 6.1}, "charge": "+1", "hydrogen_is": "H on metal", "metals_about_the_vacant_site_in_the_perfect_film": "InGaZn", "atoms_within_4_Å_of_the_defect_or_described_below,_by_their_numbers_in_this_cell,_xyz_in_Å": "the vacant site: -0.31 -0.17 0.19; H 170: 0.00 0.00 0.00; Zn 64: 1.09 -0.39 1.17; In 4: -0.87 1.81 -0.39; Ga 46: -1.53 0.55 2.26; O 161: -2.58 0.89 0.55; O 102: -1.59 -2.56 0.20; O 141: 0.19 0.10 2.96; O 112: -0.65 2.27 1.76; O 135: 2.80 0.49 0.82; Ga 44: -1.24 -2.38 -1.57; O 136: -0.82 1.47 -2.46; O 128: 0.99 -2.26 1.94; O 147: 1.02 2.79 -0.58; O 84: 2.18 0.74 -2.21; O 159: -2.48 -1.12 2.56; O 83: 0.10 -1.85 -2.84; O 76: -2.60 -1.25 -2.24; Zn 62: -3.67 0.17 -1.11; Ga 42: 0.92 1.75 -3.08; O 90: 2.80 -2.26 -0.94; Zn 56: -0.53 -3.67 1.45; In 34: 3.10 2.01 -0.71; Zn 70: 1.98 -3.16 0.59; In 9: 2.20 -1.44 -2.80; In 18: -3.65 -2.15 0.91", "about_this_form": ["The film doesn't go back once this defect is undone, so its changes include a lasting rearrangement."], "nuclei": [{"nucleus": "²H of atom 170", "is": "an H on metal", "neighbours_(and_how_many_O_each_metal_has)": "Zn at 1.65 Å (3 O), In at 2.04 Å (5 O); nearest O at 2.78 and 2.94 Å", "C_Q_MHz": {"r²SCAN": 0.057, "LAK": 0.059, "HSE06": 0.059}, "η": {"r²SCAN": 0.29, "LAK": 0.29, "HSE06": 0.29}}, {"nucleus": "¹⁷O of atom 161", "is": "the most changed O within 4 Å", "neighbours_(and_how_many_O_each_metal_has)": "Ga at 1.98 Å (5 O), Ga at 2.04 Å (5 O), Zn at 2.11 Å (4 O), In at 2.15 Å (5 O)", "from_the_defect_Å": 2.53, "in_the_perfect_film": "Ga at 1.84 Å (4 O), Zn at 1.94 Å (4 O), In at 2.03 Å (6 O)", "moved_from_there_Å": 0.6, "in_the_perfect_film_in_r²SCAN": {"C_Q_MHz": 3.73, "η": 0.49}, "C_Q_MHz": {"r²SCAN": 3.4, "LAK": 3.34, "HSE06": 3.4}, "η": {"r²SCAN": 0.56, "LAK": 0.54, "HSE06": 0.56}}, {"nucleus": "⁶⁷Zn of atom 64", "is": "the nearest metal to an H on metal", "neighbours": "O at 1.95, 2.03 and 2.05 Å; H at 1.65 Å; nearest metal Zn at 2.97 Å", "from_the_defect_Å": 1.65, "in_the_perfect_film": "O at 1.86, 1.91, 1.98 and 2.11 Å; nearest metal Zn at 2.72 Å", "moved_from_there_Å": 1.36, "in_the_perfect_film_in_r²SCAN": {"C_Q_MHz": -26.0, "η": 0.9}, "C_Q_MHz": {"r²SCAN": 19.8, "LAK": 20.3, "HSE06": 20.3}, "η": {"r²SCAN": 0.26, "LAK": 0.25, "HSE06": 0.25}}], "other_atoms_within_4_Å": {"columns": "the atom (and its neighbours), its distance from the defect in Å, C_Q in MHz in the perfect film in r²SCAN, the same here in r²SCAN, LAK and HSE06, and η here in r²SCAN", "rows": ["In 4 (5 O and 1 H, was 6 O) 2.04 -118 -134 -133 -141 0.81", "Ga 46 (5 O) 2.51 -18.6 11.6 11.9 11.9 0.87", "O 102 (InGaZn, was InGa2Zn) 2.71 3.43 5.84 5.52 6.01 0.53", "O 141 (In2GaZn, was In3Ga) 2.82 -2.54 -2.16 -2.06 -2.31 0.54", "O 112 (In3Ga, was In4) 2.92 2.43 3.61 3.43 3.80 0.63", "O 135 (InGaZn2) 2.96 -3.04 -2.23 -2.14 -2.28 0.85", "Ga 44 (4 O) 2.97 26.5 30.1 30.1 31.3 0.56", "O 136 (InGaZn) 2.99 3.47 4.01 3.67 4.23 0.18", "O 128 (InZn3, was InGaZn2) 3.02 3.04 3.49 3.20 3.67 0.75", "O 147 (In4) 3.02 -1.22 -1.55 -1.49 -1.61 0.84", "O 84 (In2Ga, was In2GaZn) 3.19 3.05 5.88 5.60 6.07 0.24", "O 159 (In2GaZn) 3.35 2.28 -2.64 -2.59 -2.67 0.39", "O 83 (In2Ga2) 3.39 -3.75 -2.99 -2.79 -3.13 0.57", "O 76 (GaZn3) 3.51 3.71 3.01 2.90 3.09 0.64", "Zn 62 (4 O) 3.62 27.0 -28.1 -28.3 -29.2 0.21", "Ga 42 (4 O) 3.66 -18.0 -18.5 -18.6 -19.3 0.88", "O 90 (In2Zn2, was InZn3) 3.72 -1.81 1.54 1.34 1.68 0.49", "Zn 56 (4 O, was 5 O) 3.72 -23.7 -21.9 -22.3 -22.8 0.41", "In 34 (6 O) 3.76 139 -204 -204 -217 0.51", "Zn 70 (4 O) 3.78 22.1 -20.1 -20.3 -21.1 0.78", "In 9 (6 O) 3.84 143 286 285 299 0.34", "In 18 (6 O) 3.95 197 -149 -148 -159 0.56"]}, "run_times": ["r²SCAN ground state, with core levels and field gradients, in VASP, 2 runs (171 atoms): 623 to 676 s each on 16 vCPUs (AMD EPYC, Intel Xeon).", "LAK ground state, with core levels and field gradients, in VASP (171 atoms): 972 s on 16 vCPUs (AMD EPYC).", "HSE06 ground state, with core levels and field gradients, in VASP (171 atoms): 2,825 s on 16 vCPUs (Intel Xeon)."]}